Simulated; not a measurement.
{"formula": "ZrCoNiSi2", "space_group": "I-4m2", "property": "electric field gradients and quadrupole couplings", "method": {"name": "r²SCAN", "program": "our DFT code", "known_error": "In our tests on 74 crystals, none a known magnet or with a U, 83 quadrupole couplings lay typically 10% from the measured ones, but small ones can be far off, and in four salts with nearly degenerate d orbitals Fe's Mössbauer splittings were mostly 1.6 to 3 times too large."}, "notes": ["The gradients are for atoms at rest. Vzz is the tensor's principal value of largest size. A coupling is the size of eQVzz/h, for the isotope's tabulated quadrupole moment Q (Stone, IAEA, INDC(NDS)-0833, 2021).", "The gradient at Ni is less sure than the known error says. In our repeats of gradients over 0.3 × 10²¹ V/m² that passed our other checks, our DFT code's and VASP's sizes differed by over a quarter at 17 of 48 sites of Ni and 12 of 44 of Ir, against 4% of all others.", "The remaining notes are on the crystal's structure and ground state.", "r²SCAN can give a metal moments that are too large, or that the real one lacks, and can choose the wrong order."], "caution": "Some of these results are doubtful; see the notes after them.", "values": {"sites": {"Zr": {"Vzz_1e21_V_per_m2": -0.65, "asymmetry": 0.0, "isotope": "91Zr", "quadrupole_coupling_size_MHz": 2.77, "highest_NQR_line_MHz": 0.832}, "Co": {"Vzz_1e21_V_per_m2": -0.57, "asymmetry": 0.08, "Vzz_axis": "along c", "isotope": "59Co", "quadrupole_coupling_size_MHz": 5.8, "highest_NQR_line_MHz": 1.24}, "Ni": {"Vzz_1e21_V_per_m2": 0.19, "asymmetry": 0.18, "isotope": "61Ni", "quadrupole_coupling_size_MHz": 0.746, "highest_NQR_line_MHz": 0.375}, "Si": {"Vzz_1e21_V_per_m2": 1.35, "asymmetry": 0.42}}}, "structure": {"cell": {"a": 3.759, "c": 9.598}, "sites": [["Zr", "2a", 0, 0, 0], ["Co", "2c", 0, 0.5, 0.25], ["Ni", "2d", 0, 0.5, 0.75], ["Si", "4e", 0, 0, 0.3778]], "relaxed_in": "r²SCAN", "starting_structure": "a calculated one from the Alexandria database"}, "ground_state": {"method": "r²SCAN", "program": "our DFT code", "energy_above_hull_meV_per_atom": 0, "magnetic_order": "antiferromagnetic"}, "notes_on_the_results": {"notes": ["By Löwdin's projections, Co's d orbitals hold 7.98 electrons, and dxy + dx²−y² − (dxz + dyz)/2 − dz² is −0.04, with z along the axis of Vzz. These counts move charge from anions to cations, so they compare only between sites with like neighbours, and to about 0.03 electron. A positive imbalance makes Vzz more positive, but uneven p orbitals, which aren't counted, often outweigh it.", "At Zr, Ni and Si, a coarser mesh of k-points may change the gradient by up to a quarter, or by 0.04 × 10²¹ V/m² where it is small.", "The gradients are those of the magnetic state, whose order, uneven filling of the orbitals or slight distortion can give a site a gradient or an asymmetry that the structure's symmetry forbids. Where it makes a site's atoms differ, the largest is given. Vzz runs from −0.65 to −0.43 at Zr and from +1.20 to +1.35 at Si. An NQR line leaves out the hyperfine field of that order, which would split it."]}, "run_times": {"this_property": ["Our DFT code, r²SCAN single point with electric field gradients, 2 runs (20 atoms, spin-polarised): 57 s (507 k-points) and 72 s (676 k-points) on 16 vCPUs (AMD EPYC).", "Our DFT code, r²SCAN single point (20 atoms, 400 k-points, spin-polarised): 82 s on 16 vCPUs (AMD EPYC).", "Together these used 56 vCPU-minutes."]}}